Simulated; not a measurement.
{"formula": "Tl2ZnSnS4", "space_group": "I-42m", "property": "band gap", "method": {"name": "HSE06, without phonons or spin–orbit coupling, but for the values that name the coupling", "program": "dft", "known_error": "In our tests on 56 compounds of Tl, Pb or Bi, HSE06 without spin–orbit coupling missed the measured gap by 0.5 eV on average, and was usually too wide."}, "notes": ["The change that spin–orbit coupling makes to the gap is from HSE06 made self-consistent with it.", "In our tests on 16 gaps under 4 eV, HSE06 with the coupling was 0.2 eV narrower than measured on average, and it can be 1 eV narrower in an ionic crystal.", "Coordinates of k are in the reciprocal axes of the conventional cell."], "structure": {"cell": {"a": 7.788, "c": 6.404}, "sites": [["Tl", "4c", 0, 0.5, 0], ["Zn", "2a", 0, 0, 0], ["Sn", "2b", 0, 0, 0.5], ["S", "8i", 0.1624, 0.1624, 0.2465]], "relaxed_in": "r²SCAN+rVV10", "starting_structure": "a calculated one, made by putting other elements into a structure from the Materials Project or the Crystallography Open Database and relaxing it with the learned potential PET-OMat"}, "values": {"band_gap_eV": 1.27, "gap_type": "direct", "valence_top_at": "zone-boundary point k = (1, 0, 0)", "conduction_bottom_at": "zone-boundary point k = (1, 0, 0)", "least_direct_gap_eV": 1.27, "band_gap_with_spin_orbit_eV": 1.05, "least_direct_gap_with_spin_orbit_eV": 1.05}, "ground_state": {"method": "r²SCAN+rVV10", "program": "dft", "energy_above_hull_meV_per_atom": 30, "band_gap_eV": 1.01, "band_gap_with_spin_orbit_eV": 0.79, "magnetic_order": "none"}, "run_times": {"this_property": ["HSE06 single point with band energies, 2 runs (8 atoms, bands at 1 k-point): 9 s (3×3×3 k-mesh) and 32 s (5×5×5 k-mesh) on 16 vCPUs (AMD EPYC).", "HSE06+SOC single point with band energies (8 atoms, 3×3×3 k-mesh, bands at 1 k-point): 2.2 min on 16 vCPUs (AMD EPYC).", "Together these used 47 vCPU-minutes."]}}